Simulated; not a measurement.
{"formula": "Sr10(PO4)6S", "space_group": "P-3", "property": "vacancy", "of": {"defect": "Sr vacancy", "site": ["Sr", "2d", "1/3", "2/3", 0.5212], "charge": 0}, "method": {"name": "r²SCAN supercell, relaxed in a fixed cell", "program": "dft", "known_error": "In 25 pure metals the vacancy's energy was 0.3 eV from the measured one on average and up to 1.1 eV off, and five vacancies other than O's in compounds with a gap were 0.2 to 1.1 eV too low; no alloy or metallic compound was checked, and of magnetic compounds only two oxides, whose O vacancies were 0.3 and 0.9 eV too high."}, "notes": ["It is in a supercell of 123 atoms that repeats every 12.2 Å.", "In the compound the chemical potential of Sr is at most its element's, and wherever it is lower, the vacancy costs less by as much.", "Only the neutral defect was calculated, though in a crystal with a gap a charged one may cost less.", "An element's sites are numbered in the order in which the structure lists them.", "The remaining notes are on the crystal's structure and ground state.", "The gap in r²SCAN is typically 20 to 30% too narrow, by our tests."], "caution": "Some of these results are doubtful; see the notes after them.", "structure": {"cell": {"a": 9.825, "c": 7.216}, "sites": [["Sr", "2d", "1/3", "2/3", 0.0192], ["Sr", "2d", "1/3", "2/3", 0.5212], ["Sr", "6g", 0.0133, 0.2584, 0.7583], ["P", "6g", 0.0299, 0.3993, 0.2527], ["O", "6g", 0.0661, 0.312, 0.4056], ["O", "6g", 0.0999, 0.3813, 0.0694], ["O", "6g", 0.1135, 0.5778, 0.2936], ["O", "6g", 0.1495, 0.6697, 0.7613], ["S", "1a", 0, 0, 0]], "relaxed_in": "r²SCAN", "starting_structure": "a measured one from the Crystallography Open Database"}, "values": {"formation_energy_with_its_atom_put_in_its_element_eV": 8.18, "the_same_with_no_atom_moved_eV": 9.99, "element_as": "fcc Sr (space group Fm-3m, ferromagnetic in r²SCAN, unlike the real metal; the moments lower that metal by about 8 meV per Sr atom)", "change_of_net_moment_muB": null}, "ground_state": {"method": "r²SCAN", "program": "dft", "energy_above_hull_meV_per_atom": 0, "magnetic_order": "none"}, "notes_on_the_results": {"notes": ["Of the sites that DFT relaxed, the cheapest is Sr2.", "Relaxing moves the nearest atoms: 6 O by 0.10 Å outwards on average.", "It has no moment. A state with 2.0 μB lies 0.44 eV lower in this cell. It was set aside, since it lies higher once each has its estimated correction for band filling. That estimate is rough for such a vacancy, so its moment is unsure. The crystal's gap in r²SCAN is 3.89 eV, and the vacancy leaves 2.0 holes in the valence band or near it. Electrons or holes crowd the band of so small a cell, and an estimate of that, 1.12 eV, has been taken off the energy. Even so, the vacancy's energy can lie 0.5 eV from a lone one's.", "Many real oxides, nitrides and halides trap a hole on one or two anions beside a cation's vacancy, and a functional without exact exchange tends to spread it. So such a vacancy's empty levels may lie much deeper in the gap, and nothing here shows that it is a shallow acceptor.", "A learned potential (PET-OMat) gave DFT its first guesses, and found no other low minimum by pushing the atoms around this vacancy. 11 further starting structures for DFT had a new bond between two of the vacancy's anions. Those gave no clearly lower form. Also relaxed: Sr3 from a starting structure with bonded anions, 0.46 eV higher, but 0.65 eV lower without our estimates for crowded bands (its largest move is S's 1.02 Å and its shortest new contact is O–S at 1.77 Å); Sr1, 0.32 eV higher (its largest move is O's 0.36 Å); Sr3 from its first guess, 0.46 eV higher (its largest move is O's 0.45 Å and its shortest new contact is O–Sr at 2.78 Å)."]}, "run_times": {"this_property": ["The learned potential PET-OMat, relaxations of a supercell with a vacancy (122 atoms, 3 defect positions): 6.3 min on 16 vCPUs (AMD EPYC).", "r²SCAN relaxation in a fixed cell, 34 runs (4 k-points): from 28 s (122 atoms, 5 steps) to 7.2 min (122 atoms, spin-polarised, 12 steps) on 16 vCPUs, summing to 89 min.", "r²SCAN single point, 34 runs: from 22 s (122 atoms, 4 k-points) to 4.3 min (122 atoms, 4 k-points, spin-polarised) on 16 vCPUs, summing to 59 min.", "r²SCAN single point (41 atoms, 12 k-points): 14 s on 4 vCPUs (AMD EPYC).", "Together these used 41 vCPU-hours.", "Its runs, timed or not, include those on the perfect crystal, but not any shared ones behind its element's energy."]}}